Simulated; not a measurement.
{"formula": "RbCu2Br3", "space_group": "Cmcm", "property": "relaxed structure and formation energy", "method": {"name": "r²SCAN+rVV10", "program": "dft", "known_error": "On compounds with a large volume per atom in our tests, it missed measured formation enthalpies by 0.06 eV per atom and volumes by 1.7% on average. Its competing phases and elements may have used any of our builds. Put on one zero, their energies agreed within 0.13 meV per atom in nine of ten, but about one magnetic run in fifty ended in another state."}, "notes": ["The hull is built from a list of measured and predicted phases of these elements, in the same method. Most of those were relaxed by a learned potential and then loosely by DFT, which in a few left the potential's cell as it was.", "In our tests the cohesive energies of 22 transition metals missed by 0.4 eV per atom on average, and a compound carries its elements' errors in proportion.", "A label such as Br1 counts that element's sites, in the structure's order.", "The formation energy is relative to bcc Rb, fcc Cu and solid Br₂.", "r²SCAN binds monovalent Cu in halides too weakly against divalent Cu and the metal, by 0.3 to 0.5 eV for each Cu atom in our tests against measurement. So it makes the real CuCl, CuBr and CuI unstable, and halides with less Cu too stable.", "r²SCAN+rVV10 puts Cu's and Ag's filled d levels too high, so such a compound's gap is typically 1 to 2 eV too narrow, and can close."], "caution": "Some of these results are doubtful; see the notes after them.", "values": {"formation_energy_eV_per_atom": -0.895, "energy_above_hull_meV_per_atom": 5, "cohesive_energy_eV_per_atom": 3.15, "band_gap_eV": 2.13, "gap_is_direct": true, "least_direct_gap_eV": 2.13, "density_g_per_cm3": 4.62, "volume_Å3_per_atom": 27.09, "magnetic_order": "none", "dimensions_of_bonding": 3, "is_polar": false, "nearest_neighbours_Å": {"Cu–Br": 2.41, "Rb–Br": 3.44}, "neighbours": {"Rb": "8 Br (4 at 3.44, 2 at 3.53 and 2 at 3.63 Å)", "Cu": "4 Br (2 at 2.41 and 2 at 2.56 Å) and 2 Cu at 2.60 Å [CuBr₄ tetrahedron, angles 96 to 120°]", "Br1": "4 Cu at 2.56 Å and 2 Rb at 3.53 Å", "Br2": "2 Cu at 2.41 Å (65° apart) and 3 Rb (2 at 3.44 and 1 at 3.63 Å)"}, "lowest_mixture_of_other_formulas": [{"formula": "Rb2CuBr3", "space_group": "Pnma", "share_of_atoms": 0.5, "formation_energy_eV_per_atom": -1.446, "structure_is_from": "the Materials Project"}, {"formula": "Cu3Br4", "space_group": "P-43m", "share_of_atoms": 0.438, "formation_energy_eV_per_atom": -0.405, "structure_is_from": "OQMD"}, {"formula": "Cu", "share_of_atoms": 0.062}], "energy_above_that_mixture_meV_per_atom": 5}, "structure": {"cell": {"a": 10.051, "b": 12.448, "c": 5.197}, "sites": [["Rb", "4c", 0, 0.1964, 0.25], ["Cu", "8e", 0.3294, 0, 0], ["Br", "4c", 0, 0.6115, 0.25], ["Br", "8g", 0.2089, 0.8691, 0.25]], "relaxed_in": "r²SCAN+rVV10", "before_relaxation": {"source": "a calculated one from the Materials Project", "space_group": "Cmcm", "cell": {"a": 10.148, "b": 12.84, "c": 5.202}, "sites": [["Rb", "4c", 0, 0.2002, 0.25], ["Cu", "8e", 0.3281, 0, 0], ["Br", "4c", 0, 0.6079, 0.25], ["Br", "8g", 0.2108, 0.8713, 0.25]]}}, "notes_on_the_results": {"notes": ["A learned potential took the relaxation's first steps, and DFT finished it. Its relaxation looked for no distortion of lower symmetry, except any that an order of spins or orbitals brings. A separate calculation of its harmonic phonons, in the same method, gave an imaginary mode. That may mean that the crystal would distort at 0 K. These values are for the structure as given.", "Through its 4 Br, Cu shares edges with 3 Cu, and corners with 2 Cu (Cu–Br–Cu 114°). That count leaves out Rb.", "Another structure of this formula, one built by analogy with a form of RbCu₂I₃, in space group Pnma, lies 2 meV per atom below the crystal, which counts as a tie, and has nearly the same volume.", "The relaxed crystal is itself among the listed phases, one from the Materials Project, and the Materials Project or the COD lists a sample in its space group.", "No moments survive from a start with parallel spins.", "The band gap is direct, at Γ."]}, "run_times": {"relaxation_and_ground_state": ["r²SCAN+rVV10 single point, 2 runs (12 atoms): 13 s (32 k-points, spin-polarised) and 28 s (120 k-points) on 4 vCPUs (Intel Xeon).", "r²SCAN+rVV10 relaxation (12 atoms, 32 k-points, 7 steps): 21 s on 4 vCPUs (Intel Xeon 6975P-C).", "r²SCAN+rVV10 single point with band energies, 2 runs (12 atoms, 32 k-points): 8 s (bands at 5 k-points) and 23 s (bands at 58 k-points) on 4 vCPUs (Intel Xeon).", "Together these used 6.2 vCPU-minutes."]}}